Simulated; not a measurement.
{"formula": "AgPbSbS3", "space_group": "P2_1/c", "property": "Bader charges", "method": {"name": "r²SCAN, with Bader's analysis of the density", "program": "our DFT code", "known_error": "In our tests on over 100 crystals, our DFT code's and VASP's mean charges of an element differed by 0.01 e in the median, and by about 0.3 e at most, in perchlorates, where our DFT code's match a calculation with all the electrons."}, "notes": ["Sites are numbered by element in the order of the structure's list, and are given only where an element's atoms differ by 0.05 e or more.", "A Bader charge is not an oxidation state: in a salt it's usually smaller, and in an alloy it also counts how the atoms share the space.", "Our own script averages the atoms' charges, and gives any maximum of the density on a bond between two like atoms of a non-metal or metalloid to those atoms.", "The values leave out spin–orbit coupling.", "The remaining notes are on the crystal's structure and ground state.", "r²SCAN puts Cu's and Ag's filled d levels too high, so such a compound's gap is typically 0.6 to 1.1 eV too narrow, and can close.", "With spin–orbit coupling a gap in r²SCAN is usually too narrow, so it needn't be nearer the real one than the gap without."], "caution": "The crystal's structure or ground state is in some doubt; see the notes after the results.", "values": {"mean_charges_e": {"Ag": 0.45, "Pb": 1.1, "Sb": 1.21, "S": -0.92}, "charges_of_unlike_sites_e": {"S1": -0.96, "S2": -0.89, "S3": -0.91}, "mean_basin_volumes_Å3": {"Ag": 21.2, "Pb": 24.4, "Sb": 22.3, "S": 25.9}}, "structure": {"cell": {"a": 5.806, "b": 12.06, "c": 8.325, "beta": 92.16}, "sites": [["Ag", "4e", 0.2322, 0.078, 0.1308], ["Pb", "4e", 0.2609, 0.0817, 0.6483], ["Sb", "4e", 0.2639, 0.7477, 0.1089], ["S", "4e", 0.2294, 0.5934, 0.9049], ["S", "4e", 0.2443, 0.5879, 0.4337], ["S", "4e", 0.3022, 0.2186, 0.3631]], "relaxed_in": "r²SCAN", "starting_structure": "a calculated one from the Materials Project"}, "ground_state": {"method": "r²SCAN", "program": "our DFT code", "energy_above_hull_meV_per_atom": 48, "magnetic_order": "none"}, "notes_on_the_results": {"notes": ["The remaining notes are on the crystal's structure and ground state.", "Another structure of this formula, a measured one (COD 9011427) in space group P2_1/c too but with its atoms arranged differently, lies 41 meV per atom below the crystal.", "The ground state's band edges weren't searched for again with spin–orbit coupling, so its gap with that may be too wide."]}, "run_times": {"this_property": ["Our DFT code, r²SCAN single point with Bader charges (24 atoms, 84 k-points): 20 s on 16 vCPUs (AMD EPYC)."]}}